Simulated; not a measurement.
{"formula": "CrSb2", "space_group": "Pnnm", "property": "surface energy and work function", "of": {"face": "(0 1 0)", "termination": "Sb, with Cr at 0.94 Å beneath it as cut"}, "method": {"name": "r²SCAN on a slab", "program": "dft", "known_error": "In our r²SCAN tests on four faces of Fe and Ni, work functions were 0.25 to 1.0 eV too low, and Fe's mean surface energy matched measurement; other magnets' are untested."}, "notes": ["The slab was started in the crystal's magnetic order, and no other was tried at the face.", "The surface stress is rough: in our test on one face of a metal, it went from 0.8 to 1.9 N/m with the mesh and the thickness.", "The moments are sizes, for each element's outermost atoms, however deep those lie. Each is within a sphere whose radius is about 0.4 of its atom's shortest bond, so a change in that bond at the face changes the value by that alone.", "The cut breaks 9.9 Cr–Sb (2.76 Å) bonds per nm², for the two new faces together.", "The slab is bare and stoichiometric. A learned potential (PET-OMat) chose its cut and starting positions, from which r²SCAN relaxed it. A reconstruction may have been missed, and no other thickness was tried.", "The values leave out spin–orbit coupling.", "The remaining notes are on the crystal's structure and ground state.", "r²SCAN puts the magnetic metals Cr, Fe and Co too low in energy beside many of their compounds, so one that has been made can seem unstable, most of all where that element is among its competing phases.", "r²SCAN can give a metal moments that are too large, or that the real one lacks, and can choose the wrong order.", "r²SCAN's large moments on Cr made several metals' volumes over 5% too large in our tests."], "caution": "The crystal's structure or ground state is in some doubt; see the notes after the results.", "values": {"surface_energy_J_per_m2": 0.85, "work_function_eV": 4.68, "tensile_surface_stress_averaged_over_directions_N_per_m": 0.9, "outer_atoms_move_out_from_slab_middle_A": {"Sb": 0.22}, "moment_within_spheres_of_topmost_atoms_μB": {"Cr": 3.54}, "their_moment_within_spheres_in_the_crystal_μB": {"Cr": 3.1}}, "structure": {"cell": {"a": 6.086, "b": 6.952, "c": 3.323}, "sites": [["Cr", "2a", 0, 0, 0], ["Sb", "4g", 0.1766, 0.3649, 0]], "relaxed_in": "r²SCAN", "starting_structure": "a measured one from the Crystallography Open Database", "slab": {"atoms": 24, "thickness_A": 13.9, "surface_cell": {"a": 6.09, "b": 6.65, "gamma": 90.0}}}, "ground_state": {"method": "r²SCAN", "program": "dft", "energy_above_hull_meV_per_atom": 16, "magnetic_order": "antiferromagnetic"}, "notes_on_the_results": {"notes": ["Another cut of this face gives 1.17 J/m².", "The remaining notes are on the crystal's structure and ground state.", "In its magnetic order, a distortion strains the crystal by up to 0.2% and shifts atoms by up to 0.02 Å, which is averaged out in the structure that is given."]}, "run_times": {"this_property": ["The learned potential PET-OMat, first guess at the structure, which DFT may not use (12 atoms): 11 s on 4 vCPUs (AMD EPYC).", "The learned potential PET-OMat, screening and relaxations of candidate slabs, 3 runs (at most 96 atoms): from 36 s (1 face) to 7.1 min (14 faces) on 16 vCPUs, summing to 8.9 min.", "r²SCAN relaxation in a fixed cell, 4 runs (spin-polarised, cell with vacuum): from 64 s (36 atoms, 24 k-points, 5 steps) to 7.4 min (24 atoms, 36 k-points, 8 steps) on 16 vCPUs (AMD EPYC), summing to 12 min.", "r²SCAN single point, 7 runs (spin-polarised): from 43 s (12 atoms, 810 k-points) to 2.9 min (48 atoms, 36 k-points, cell with vacuum) on 16 vCPUs (AMD EPYC), summing to 11 min.", "Together these used 8.6 vCPU-hours.", "These runs were for 4 cuts of its faces together."]}}